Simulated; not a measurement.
{"formula": "ZnGa4As4S", "space_group": "R3m", "property": "point defect", "of": {"defect": "Si on Ga's site", "site": ["Ga", "3a", 0, 0, 0.6003]}, "method": {"name": "r²SCAN supercell at one k-point, searched from several starting structures in PBEsol, corrected for its size, and set against HSE06's band edges", "program": "VASP 6.6.1, with our DFT code for the band edges and the permittivity, and pydefect 0.10.1 for the correction"}, "notes": ["Only the nearest neighbours are listed, so longer bonds may be left out."], "caution": "Some of these results are doubtful; see the notes after them.", "structure": {"cell": {"a": 3.977, "c": 48.6}, "sites": [["Zn", "3a", 0, 0, 0], ["Ga", "3a", 0, 0, 0.1994], ["Ga", "3a", 0, 0, 0.3978], ["Ga", "3a", 0, 0, 0.6003], ["Ga", "3a", 0, 0, 0.7985], ["As", "3a", 0, 0, 0.1486], ["As", "3a", 0, 0, 0.5496], ["As", "3a", 0, 0, 0.7477], ["As", "3a", 0, 0, 0.9505], ["S", "3a", 0, 0, 0.3501]], "relaxed_in": "r²SCAN", "starting_structure": "a calculated one, made by putting other elements into a structure from the Materials Project or the Crystallography Open Database and relaxing it with the learned potential PET-OMat"}, "values": {"host_band_gap_eV": 1.42, "stable_charges": [1, 0], "transition_levels": [{"charges": "+1/0", "above_valence_band_eV": 1.42, "below_conduction_band_eV": 0.01, "kind": "shallow donor"}], "formation_energy_with_fermi_level_at_valence_band_top_eV": {"+1": -0.57, "0": 0.85}, "formation_energy_with_fermi_level_in_mid_gap_eV": 0.14, "growth_for_these_energies": {"favours_the_defect": "most", "chemical_potentials_from_elements_at_0_K_eV": {"Si": 0.0, "Ga": -0.66}, "in_equilibrium_with": ["the phases into which the crystal would decompose, in its place", "solid GaAs from the Materials Project", "solid SiAs (structure by analogy)"]}}, "ground_state": {"method": "r²SCAN", "program": "our DFT code", "energy_above_hull_meV_per_atom": 22, "magnetic_order": "none"}, "notes_on_the_results": {"notes": ["Charges from +1 to −1 were calculated, in a supercell of 70 atoms whose images lie 10.5 Å apart. There, at one mean-value k-point, away from Γ, VASP relaxed 13 defect structures with PBEsol, and then, with r²SCAN, the best at each charge that the defect held. A relaxation stops, often at its first step in the second functional, once it is predicted to gain under 4 meV more in the first or 8 meV in the second, and that gain is counted. One that runs out of steps may have up to 50 meV left. The size correction (after Kumagai and Oba) uses a static permittivity of 12.3 to 12.8 by axis. Of three sites it is on the one that is lowest at a charge of +1, by 0.19 and 0.49 eV in PBEsol. Its other charges were started only there, and on another site its levels may differ. Of the four sites that Ga has, only three were calculated.", "Aligned by the mean electrostatic potential, HSE06's valence-band top lies 0.16 eV below r²SCAN's, and its conduction-band bottom 0.24 eV above r²SCAN's, whose gap is 1.02 eV with the supercell's settings. Unless it is said below, a deep level stays put while those edges move, so its depth changes by that edge's shift.", "The level (+1/0) is shallow: no deeper state of its electron was found by a search that began in PBEsol, and a hydrogen-like model with a calculated band mass of 0.095 free-electron masses binds it by under 0.01 eV.", "At a charge of +1, it has 4 As at 2.37 to 2.40 Å, where Ga had 4 As at 2.44 to 2.47 Å.", "These energies put the crystal 22 meV per atom above its competing phases of other formulas, which is within the functional's error, so it is taken as level with them, which narrows the chemical potentials' range or fixes them.", "At a charge of −1 the extra electrons spread widely from each of the search's usual starting structures that settled in PBEsol, whose conduction band lies too low. So four distorted starting structures were relaxed again at a k-point where that band lies 0.45 eV higher. The lowest structure that kept those electrons localised was relaxed in r²SCAN at the usual k-point, and kept them there too.", "With the Fermi level at the valence-band top, the formation energy is 3.49 eV at a charge of −1. By these runs that charge is never stable, and in a larger cell the defect may not keep it.", "With the Fermi level less than 0.57 eV above the valence-band top its energy is below zero, so it would form until it had pushed the Fermi level back.", "The remaining notes are on the crystal's structure and ground state.", "At its size, the gap in r²SCAN is typically 20 to 40% too narrow, by our tests, and can be under half the real one."], "on_the_method": {"known_error": "Twenty donors' levels were 0.15 eV from measured ones on average, but the seven deeper than 0.1 eV were 0.4 off and the worst 1.4; formation energies were 0.5 eV off for Schottky and Frenkel pairs, nearly all in halides, and a like calculation of neutral oxygen vacancies was 0.8 eV off."}}, "run_times": {"this_property": ["Our DFT code, r²SCAN single point (10 atoms, 49 k-points): 7 s on 4 vCPUs (Intel Xeon 6975P-C).", "Our DFT code, HSE06 single point with band energies (10 atoms, 100 k-points, bands at 2 k-points): 1.9 min on 16 vCPUs (AMD EPYC).", "Our DFT code, r²SCAN single point with band energies (10 atoms, 100 k-points, bands at 4 k-points): 11 s on 4 vCPUs (AMD EPYC).", "Our DFT code, r²SCAN DFPT Γ-point phonons, permittivity and Born charges with their ground state (10 atoms, 121 k-points, 484-point k-mesh for the density and further k-points of its own for the field's response): 3.0 min on 16 vCPUs (AMD EPYC).", "pydefect, finite-size charge corrections, 13 runs: 2 s each on 4 vCPUs (Intel Xeon), summing to 26 s.", "Its runs, timed or not, include those on the perfect crystal, and any on an element, but not those behind its hull of competing phases."]}}